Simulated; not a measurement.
{"formula": "Ba6RhN2Br3", "space_group": "C2/m", "property": "spin–orbit splittings at the band edges", "method": {"name": "r²SCAN with spin–orbit coupling", "program": "dft", "known_error": "In our tests on 11 semiconductors with no atom heavier than tellurium, r²SCAN's split-off energies were typically 5% under the measured ones (in Carrier and Wei, arXiv:cond-mat/0403409), while its gaps are usually too narrow, and its spin splittings have had only one test against measurement (Sakano et al., arXiv:1205.3005)."}, "notes": ["The bands, and so the gap, were made self-consistent with spin–orbit coupling, with no atom moved.", "The crystal has an inversion, which with time reversal keeps every level twofold, so no band's spins are split.", "Coordinates of k are in the reciprocal axes of the conventional cell.", "The remaining notes are on the crystal's structure and ground state.", "In our tests on compounds of Rh, Ir, Pd, Pt or Au with oxygen or a halogen, the gap in r²SCAN+rVV10 was typically 30 to 50% narrower than HSE06's, which may itself be too wide."], "structure": {"cell": {"a": 7.32, "b": 12.689, "c": 8.223, "beta": 107.34}, "sites": [["Ba", "4i", 0.2916, 0, 0.8109], ["Ba", "8j", 0.241, 0.1777, 0.1902], ["Rh", "2a", 0, 0, 0], ["N", "4g", 0, 0.3327, 0], ["Br", "2d", 0, 0.5, 0.5], ["Br", "4h", 0, 0.1621, 0.5]], "relaxed_in": "r²SCAN+rVV10", "starting_structure": "a calculated one from the Alexandria database"}, "values": {"r²SCAN_gap_without_the_coupling_eV": 1.66, "r²SCAN_gap_with_the_coupling_eV": 1.65, "valence_top_at": "near k = (0.57, 0.03, 0.09)", "conduction_bottom_at": "zone-boundary point k = (0, 0, 0.5)", "valence_spin_splitting_meV": 0, "valence_spin_splitting_coefficient_α_eV_Å": 0, "conduction_spin_splitting_meV": 0, "conduction_spin_splitting_coefficient_α_eV_Å": 0}, "ground_state": {"method": "r²SCAN+rVV10", "program": "dft", "energy_above_hull_meV_per_atom": 0, "magnetic_order": "none"}, "notes_on_the_results": {"notes": ["Without the coupling, neither edge is a threefold level that lies clear of the other bands, so no split-off energy is given."]}, "run_times": {"this_property": ["r²SCAN single point, 2 runs (12 atoms): 9 s (30 k-points) and 12 s (108 k-points) on 4 vCPUs (AMD EPYC).", "r²SCAN single point with band energies, 2 runs (12 atoms, 30 k-points): 10 s (bands at 73 k-points) and 12 s (bands at 77 k-points) on 16 vCPUs.", "r²SCAN single point with band energies (12 atoms, 30 k-points, bands at 27 k-points): 16 s on 4 vCPUs (AMD EPYC).", "r²SCAN+SOC single point with band energies (12 atoms, 30 k-points, with a search for the band edges over many further k-points): 29 s on 16 vCPUs (AMD EPYC).", "Together these used 16 vCPU-minutes."]}}